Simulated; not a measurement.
{"material": "Fm-3m HfN(100) on I4/m Nb₄N₅(001)", "family": "joints between two conductors", "design": {"substrate": "Nb4N5", "film": "HfN", "fit": 1}, "method": "One abrupt interface between two stoichiometric slabs in vacuum, at 0 K, with the film strained to the substrate. Indices are on the axes of each space group's standard setting. Each crystal was relaxed beforehand in r²SCAN+rVV10 in VASP. The learned potential PET-MAD ranked its faces and endings, and with D3 chose the arrangement, and but for magnetic metals and some other magnets set the film's thinning and inner displacements and each slab's far face, which DFT holds as they are. r²SCAN+rVV10 in our DFT code (PAW, 480 eV, dipole correction) relaxed up to 6 Å on each side of the interface, and the same atoms of each slab alone, for up to three pairs of endings. The values are those of the pair with the highest work of separation less the cost of its two cuts, which is the potential's less what the bare slabs gain in DFT.", "check_against_measurements": {"summary": "The works were compared with published values for 30 pairs. The 6 pairs of solid elements, whose values rest on estimated surface energies, were 0.27 J/m² off (root mean square), but the 24 of a metal on a carbide, nitride or boride, mostly measured as liquid drops and then raised by 28% (the median by which the solid metals' calculated surface energies exceed their liquids' measured surface tensions), were 1.3 J/m² too high on average, and their differences hardly beat predicting none (1.15 against 1.26 J/m²). The work functions of 41 faces, nearly all of elements, were 0.31 eV off, and 0.11 eV too low on average. Works between other compounds, and the distance, are unchecked. About a fifth of the library was added after this comparison: most of its magnets, ordered alloys and semimetals, every crystal of over 24 atoms, and those with Pr, Nd or a noble gas.", "properties": {"work of separation": {"bar": "missed, with an error in a change of 1.18 J/m², against a bar of 0.45 and 1.44 for predicting no change", "least_change_taken_as_resolved": "1.45 J/m²"}, "contact potential": {"bar": "missed, with an error in a change of 0.41 eV, against a bar of 0.30 and 0.82 for predicting no change", "least_change_taken_as_resolved": "0.45 eV"}}}, "warnings": ["Nothing tests how far the two crystals would react in time, or whether this interface could be grown. Other faces, endings or oxygen contents can give very different values."], "substrate": {"formula": "Nb4N5", "space_group": "I4/m", "lattice_lengths_A": [6.866, 6.866, 4.275], "face": "(001)", "cells_in_the_ending": 1, "outer_planes_before_relaxing": "Nb₄N₅, Nb₄N₅ at 2.1 Å", "on_the_relaxed_bare_face": "each element's outermost atom lies at a depth of 0.0 Å for N and 0.4 Å for Nb", "bare_work_function_eV": 3.08}, "film": {"formula": "HfN", "space_group": "Fm-3m", "lattice_lengths_A": [4.514, 4.514, 4.514], "face": "(100)", "cells_in_the_ending": 1, "outer_planes_before_relaxing": "HfN, HfN at 2.3 Å", "on_the_relaxed_bare_face": "each element's outermost atom lies at a depth of 0.0 Å for N and 0.2 Å for Hf", "note": "The lattice lengths are the unstrained crystal's, and the bare levels the strained film's.", "bare_work_function_eV": 2.37}, "fit": "5 cells of HfN(100) on 1 of Nb₄N₅(001), with [031] along [100], in 47.1 Å² and 114 atoms; the film is strained by −3.8% and −3.8% in the plane and +1.3% along its normal", "values": {"work_of_separation_J_per_m2": 3.89, "shortest_distance_across_A": 2.13, "contact_potential_eV": -0.71}, "standard_errors": {}, "definitions": {"work_of_separation_J_per_m2": "The energy to part the interface into two relaxed slabs, with the film still strained.", "shortest_distance_across_A": "The shortest distance between an atom of the substrate and one of the film.", "contact_potential_eV": "The film's work function less the substrate's, on the bare faces that join."}, "search": ["the learned potential PET-MAD, with D3's dispersion, relaxed 32 placings, and has a work of separation of 3.56 J/m² for this one", "Nb₄N₅ ends, before relaxing and in one cell of its face, in Nb₄N₅, Nb₄N₅ at 2.1 Å", "HfN ends, before relaxing and in one cell of its face, in HfN, HfN at 2.3 Å"], "other_endings": [], "bonding": "shortest distance across 2.13 Å (Hf–N, the film's atom first); contacts within 1.17 times their covalent radii and 0.7 Å of both atoms' shortest: Hf–N 10.6 per nm² at 2.13–2.32 Å, N–Nb 8.5 per nm² at 2.36–2.37 Å", "structure": {"cell_A": [[6.866, 0.0, 0.0], [0.0, 6.866, 0.0], [0.0, 0.0, 38.4]], "symbols": "Nb Nb Nb Nb N N N N N Nb Nb Nb Nb N N N N N Nb Nb Nb Nb N N N N N Nb Nb Nb Nb N N N N N Nb Nb Nb Nb N N N N N Nb Nb Nb Nb N N N N N Hf N Hf N Hf N Hf N Hf N Hf N Hf N Hf N Hf N Hf N Hf N Hf N Hf N Hf N Hf N Hf N Hf N Hf N Hf N Hf N Hf N Hf N Hf N Hf N Hf N Hf N Hf N Hf N Hf N Hf N", "substrate_atoms": 54, "positions_from_the_learned_potential_A": [[1.38, 4.21, 7.18], [5.49, 2.65, 7.18], [2.66, 1.38, 7.18], [4.21, 5.48, 7.18], [3.43, 3.43, 6.85], [6.18, 4.71, 6.99], [0.69, 2.15, 6.99], [2.16, 6.18, 6.99], [4.71, 0.68, 6.99], [4.92, 0.68, 9.17], [1.95, 6.19, 9.17], [6.19, 4.92, 9.16], [0.68, 1.94, 9.17], [0.0, 6.86, 9.2], [2.78, 1.38, 9.14], [4.08, 5.48, 9.14], [5.48, 2.78, 9.14], [1.38, 4.08, 9.14], [1.48, 4.15, 11.3], [5.39, 2.71, 11.3], [2.71, 1.47, 11.3], [4.15, 5.39, 11.3], [3.43, 3.43, 11.31], [6.21, 4.75, 11.31], [0.65, 2.12, 11.31], [2.11, 6.22, 11.31], [4.75, 0.64, 11.31], [4.92, 0.71, 13.42], [1.95, 6.16, 13.42], [6.16, 4.92, 13.42], [0.7, 1.94, 13.42], [0.0, 6.86, 13.42], [2.78, 1.33, 13.42], [4.08, 5.54, 13.42], [5.54, 2.79, 13.42], [1.33, 4.08, 13.42], [1.48, 4.16, 15.57], [5.39, 2.71, 15.57], [2.71, 1.48, 15.57], [4.15, 5.38, 15.57], [3.43, 3.43, 15.54], [6.22, 4.75, 15.55], [0.65, 2.12, 15.55], [2.11, 6.22, 15.55], [4.76, 0.64, 15.55], [4.87, 0.73, 17.64], [2.0, 6.14, 17.64], [6.13, 4.87, 17.64], [0.73, 2.0, 17.64], [6.86, 0.0, 17.64], [2.79, 1.36, 17.69], [4.07, 5.51, 17.69], [5.51, 2.79, 17.69], [1.35, 4.07, 17.69], [0.69, 2.07, 31.3], [1.38, 4.13, 31.55], [1.37, 4.12, 29.12], [0.69, 2.06, 29.13], [0.69, 2.06, 26.84], [1.37, 4.12, 26.84], [1.37, 4.12, 24.53], [0.69, 2.06, 24.59], [0.69, 2.07, 22.31], [1.37, 4.12, 22.19], [1.38, 4.11, 19.81], [0.68, 2.07, 20.03], [2.06, 6.18, 31.3], [2.75, 1.38, 31.55], [2.75, 1.38, 29.12], [2.06, 6.18, 29.13], [2.06, 6.18, 26.84], [2.74, 1.38, 26.84], [2.74, 1.38, 24.53], [2.06, 6.18, 24.59], [2.06, 6.18, 22.31], [2.74, 1.38, 22.19], [2.75, 1.39, 19.82], [2.07, 6.18, 20.03], [4.81, 0.69, 31.3], [5.5, 2.75, 31.55], [5.49, 2.75, 29.12], [4.81, 0.69, 29.13], [4.8, 0.69, 26.84], [5.49, 2.75, 26.84], [5.49, 2.75, 24.53], [4.81, 0.69, 24.59], [4.8, 0.69, 22.31], [5.49, 2.75, 22.19], [5.48, 2.76, 19.82], [4.8, 0.69, 20.03], [6.18, 4.81, 31.3], [0.0, 0.01, 31.55], [6.87, 0.0, 29.12], [6.18, 4.81, 29.13], [6.18, 4.81, 26.84], [6.86, 0.0, 26.84], [6.86, 0.0, 24.52], [6.18, 4.81, 24.59], [6.17, 4.81, 22.31], [6.86, 0.0, 22.19], [6.86, 0.0, 19.88], [6.18, 4.8, 20.03], [3.44, 3.44, 31.3], [4.12, 5.5, 31.55], [4.12, 5.5, 29.12], [3.43, 3.44, 29.13], [3.43, 3.44, 26.84], [4.12, 5.5, 26.84], [4.12, 5.5, 24.53], [3.43, 3.44, 24.6], [3.43, 3.44, 22.33], [4.12, 5.5, 22.19], [4.11, 5.48, 19.81], [3.43, 3.44, 20.08]], "relaxed_positions_A": [[1.38, 4.21, 7.18], [5.49, 2.65, 7.18], [2.66, 1.38, 7.18], [4.21, 5.48, 7.18], [3.43, 3.43, 6.85], [6.18, 4.71, 6.99], [0.69, 2.15, 6.99], [2.16, 6.18, 6.99], [4.71, 0.68, 6.99], [4.92, 0.68, 9.17], [1.95, 6.19, 9.17], [6.19, 4.92, 9.16], [0.68, 1.94, 9.17], [0.0, 6.86, 9.2], [2.78, 1.38, 9.14], [4.08, 5.48, 9.14], [5.48, 2.78, 9.14], [1.38, 4.08, 9.14], [1.48, 4.15, 11.3], [5.39, 2.71, 11.3], [2.71, 1.47, 11.3], [4.15, 5.39, 11.3], [3.43, 3.43, 11.31], [6.21, 4.75, 11.31], [0.65, 2.12, 11.31], [2.11, 6.22, 11.31], [4.75, 0.64, 11.31], [4.91, 0.73, 13.48], [1.96, 6.14, 13.48], [6.14, 4.91, 13.48], [0.73, 1.96, 13.48], [-0.0, 6.87, 13.47], [2.78, 1.33, 13.43], [4.08, 5.54, 13.43], [5.54, 2.78, 13.43], [1.33, 4.08, 13.43], [1.49, 4.15, 15.58], [5.38, 2.71, 15.59], [2.71, 1.49, 15.58], [4.15, 5.38, 15.58], [3.43, 3.43, 15.58], [6.23, 4.75, 15.58], [0.63, 2.12, 15.58], [2.12, 6.23, 15.59], [4.75, 0.63, 15.58], [4.91, 0.71, 17.68], [1.95, 6.15, 17.69], [6.15, 4.91, 17.69], [0.71, 1.95, 17.69], [6.86, -0.0, 17.59], [2.8, 1.33, 17.75], [4.07, 5.53, 17.74], [5.53, 2.79, 17.75], [1.34, 4.07, 17.74], [0.69, 2.06, 31.38], [1.38, 4.12, 31.62], [1.38, 4.12, 29.2], [0.69, 2.06, 29.2], [0.69, 2.06, 26.91], [1.37, 4.12, 26.91], [1.37, 4.12, 24.59], [0.69, 2.06, 24.64], [0.68, 2.06, 22.32], [1.37, 4.12, 22.27], [1.4, 4.11, 19.87], [0.69, 2.07, 20.05], [2.07, 6.18, 31.38], [2.75, 1.37, 31.62], [2.75, 1.37, 29.2], [2.06, 6.18, 29.2], [2.06, 6.18, 26.91], [2.75, 1.37, 26.91], [2.74, 1.37, 24.59], [2.06, 6.18, 24.64], [2.06, 6.18, 22.32], [2.75, 1.37, 22.27], [2.76, 1.4, 19.87], [2.08, 6.18, 20.05], [4.81, 0.69, 31.38], [5.5, 2.75, 31.62], [5.5, 2.74, 29.2], [4.81, 0.69, 29.2], [4.81, 0.69, 26.91], [5.49, 2.75, 26.91], [5.5, 2.74, 24.59], [4.81, 0.68, 24.64], [4.81, 0.68, 22.33], [5.49, 2.75, 22.27], [5.47, 2.76, 19.87], [4.79, 0.69, 20.05], [6.18, 4.81, 31.38], [0.01, 0.0, 31.62], [6.87, -0.0, 29.2], [6.18, 4.8, 29.2], [6.18, 4.81, 26.91], [6.87, -0.0, 26.91], [6.87, -0.0, 24.59], [6.18, 4.8, 24.64], [6.18, 4.8, 22.32], [6.87, -0.0, 22.27], [6.87, -0.0, 19.91], [6.18, 4.79, 20.05], [3.44, 3.43, 31.38], [4.13, 5.49, 31.62], [4.12, 5.49, 29.2], [3.44, 3.43, 29.2], [3.43, 3.43, 26.91], [4.12, 5.49, 26.91], [4.12, 5.49, 24.59], [3.43, 3.43, 24.67], [3.43, 3.43, 22.35], [4.12, 5.49, 22.27], [4.11, 5.47, 19.87], [3.43, 3.43, 20.13]], "largest_force_eV_per_A": 0.058}, "run_times": ["structure search with the learned potential PET-MAD and D3 (114 atoms): 174 s on 16 vCPUs (Intel Xeon).", "r²SCAN+rVV10 relaxation of a slab in our DFT code, 3 runs (54 to 114 atoms): 83 to 578 s each on 16 vCPUs (Intel Xeon).", "r²SCAN+rVV10 single point of a slab in our DFT code, 2 runs (54 to 114 atoms): 61 to 476 s each on 16 vCPUs (Intel Xeon).", "r²SCAN+rVV10 single point of a slab in our DFT code (60 atoms): 565 s on 16 vCPUs (Intel Xeon)."]}